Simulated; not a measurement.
{"formula": "CuSe", "space_group": "P6_3/mmc", "property": "relaxed structure and ground state", "method": {"name": "revPBE", "program": "dft", "in_general": "The crystal is relaxed with density functional theory in a plane-wave PAW code, using revPBE, a GGA functional, with spin. DFT starts from a learned potential's guess (PET-MAD or PET-OMat) where that lies near the starting structure, and from the starting structure too where the guess goes far. A few collinear magnetic orders are tried wherever a moment survives, and the relaxation keeps the starting symmetry unless such an order lowers it. All this is at 0 K, for perfectly ordered crystals, without zero-point energy, spin–orbit coupling, a Hubbard U or long-range dispersion forces."}, "structure": {"cell": {"a": 4.065, "c": 17.714}, "sites": [["Cu", "2c", "1/3", "2/3", 0.25], ["Cu", "4f", "1/3", "2/3", 0.6077], ["Se", "2d", "1/3", "2/3", 0.75], ["Se", "4e", 0, 0, 0.069]], "relaxed_in": "revPBE", "starting_structure": "a calculated one from the Materials Project", "before_relaxation": {"space_group": "P6_3/mmc", "cell": {"a": 4.021, "c": 17.485}, "sites": [["Cu", "2c", "1/3", "2/3", 0.25], ["Cu", "4f", "1/3", "2/3", 0.6077], ["Se", "2d", "1/3", "2/3", 0.75], ["Se", "4e", 0, 0, 0.0695]]}}, "values": {"volume_Å3_per_atom": 21.12, "density_g_per_cm3": 5.6, "formation_energy_eV_per_atom": -0.096, "band_gap_eV": 0.0, "magnetic_order": "none"}, "notes_on_the_results": {"notes": ["Relaxed CuSe: space group P6_3/mmc, 12 atoms in the primitive cell, 21.12 Å³ per atom, 5.60 g/cm³", "Neighbours: Cu1 has 3 Se at 2.35 Å [CuSe₃ trigonal plane]. Cu2 has 4 Se (3 at 2.45 and 1 at 2.52 Å) [CuSe₄ tetrahedron, angles 106 to 112°]. Se1 has 5 Cu (3 at 2.35 and 2 at 2.52 Å). Se2 has 1 Se at 2.44 Å and 3 Cu at 2.45 Å. The shortest Cu–Cu distance is 3.44 Å.", "Formation energy: −0.096 eV per atom, from fcc Cu (space group Fm-3m) and trigonal Se (space group P3_121).", "Magnetism: no moments. No lower state came from starting with parallel spins.", "Band gap (revPBE): none, so it is a metal. The density of states at the Fermi level, averaged over about 0.1 eV, is 0.32 per eV per atom."]}, "run_times": {"this_calculation": ["revPBE single point, 5 runs (12 atoms): from 11 s (432 k-points) to 40 s (72 k-points, spin-polarised) on 4 vCPUs, summing to 1.7 min.", "revPBE relaxation (12 atoms, 300 k-points, 5 steps): 55 s on 4 vCPUs (AMD EPYC).", "revPBE single point with band energies (12 atoms, 300 k-points, bands at 96 k-points): 26 s on 4 vCPUs (AMD EPYC).", "Together these used 12 vCPU-minutes."]}}